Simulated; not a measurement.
{"formula": "Y2ZnAl2", "space_group": "P4/mbm", "property": "orbital make-up of the electronic states", "method": {"name": "r²SCAN, with Löwdin's projections of the states", "program": "our DFT code", "known_error": "In our tests on 61 crystals, our DFT code and VASP agreed within 0.05 eV on a centre and 1 point on a share nine times in ten, but another choice of orbitals often changes a share by 10 to 60% of itself, and typically moves a centre by 0.1 eV, or by 0.3 for an early metal's d and 0.7 for a metal's p."}, "notes": ["Our DFT code projects the states on free atoms' orbitals, made orthogonal by Löwdin's method, and our own script averages over energy, so counts and shares are approximate.", "A shell's centre is the mean energy of the middle 80% of its filled states, over all its element's atoms, and its marks are the means around their 10% and 90% points. Its count includes its share of the bonds, so a formally empty shell has one too.", "In our tests against measurement (in arXiv:1505.05245 and arXiv:2007.11150), r²SCAN put the d states of Zn and Cd 1.6 to 3.2 eV too high.", "Energies are from the Fermi level, and states are counted down to −17 eV. A shell may have gaps between its marks, so its centre is a mean and needn't be a level. Weight in a distant band can pull a mark far out, and the centre too.", "Densities of states are of both spins, and are converged to about 5%, except beside narrow peaks and in dips. Those at the Fermi level are averaged over about 0.1 eV, so beside a steep edge they take in its tail.", "The rest of the states lies in shells that aren't named, such as most elements' outer s, or in no orbital, as between the atoms. Most metals' empty p shells aren't projected on, so their neighbours' counts and shares take in part of that weight.", "The d shell of Y is wide enough to take in part of the neighbours' states, so its weight in the filled states and at the Fermi level can be too high."], "caution": "The crystal's structure or ground state is in some doubt; see the notes after the results.", "values": {"filled_shells": {"Y 4d": {"electrons_per_atom": 2.2, "centre_eV": -1.44, "lower_mark_eV": -4.9, "upper_mark_eV": -0.3}, "Zn 3d": {"electrons_per_atom": 9.9, "centre_eV": -7.13, "lower_mark_eV": -7.3, "upper_mark_eV": -6.9}, "Al 3p": {"electrons_per_atom": 2.5, "centre_eV": -2.14, "lower_mark_eV": -5.6, "upper_mark_eV": -0.5}}, "states_at_the_fermi_level_per_eV_per_atom": 0.37, "mean_states_per_eV_per_atom_in_ranges_from_the_fermi_level": {"−1.5 to 0 eV": 0.77, "−0.3 to 0 eV": 0.52, "0 to 0.3 eV": 0.33, "0 to 1.5 eV": 0.39}, "shares_at_the_fermi_level_percent": {"Y 4d": 64, "Al 3p": 23, "the rest": 13}, "states_at_the_fermi_level_per_eV_per_atom_of_its_element": {"Y 4d": 0.59, "Zn 3d": 0.009, "Al 3p": 0.21}}, "structure": {"cell": {"a": 6.873, "c": 4.708}, "sites": [["Y", "4g", 0.1699, 0.6699, 0], ["Zn", "2b", 0, 0, 0.5], ["Al", "4h", 0.3639, 0.8639, 0.5]], "relaxed_in": "r²SCAN", "starting_structure": "a calculated one from the Alexandria database"}, "ground_state": {"method": "r²SCAN", "program": "our DFT code", "energy_above_hull_meV_per_atom": 68, "magnetic_order": "none"}, "notes_on_the_results": {"notes": ["Within 1.5 eV of the Fermi level the density of states, per eV and atom and averaged over about 0.1 eV, is highest (1.17) at −0.70 eV. It stays above half of that from −1.38 to −0.23 eV. Within 1.5 eV of the Fermi level it is lowest (0.29) at +0.80 eV.", "The remaining notes are on the crystal's structure and ground state.", "The crystal lies 68 meV per atom above another structure of this formula, one from Alexandria in space group C2/m."]}, "run_times": {"this_property": ["Our DFT code, r²SCAN single point with density of states (10 atoms, 200 k-points, 1,400-point k-mesh for the density of states): 13 s on 16 vCPUs (AMD EPYC)."]}}